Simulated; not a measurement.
{"formula": "TlHPO3", "space_group": "P2_1/c", "property": "refractive index and optical absorption", "method": {"name": "r²SCAN by independent particles, moved to HSE06's gap, without excitons, local fields, phonons or spin–orbit coupling", "program": "dft", "known_error": "In our tests on 54 crystals with direct gaps over 1.2 eV, it missed the refractive index measured below the gap by 3% on average, while Abbe numbers were about a quarter too high, and absorption near the edge was often only half the measured."}, "notes": ["If p, d or f levels of Tl form a band edge, spin–orbit coupling mixes them, which can shrink the spread between polarisations.", "The onsets share the error of HSE06's gap. In our tests on 56 compounds of Tl, Pb or Bi, HSE06 without spin–orbit coupling missed the measured gap by 0.5 eV on average, and was usually too wide.", "Coordinates of k are in the reciprocal axes of the conventional cell.", "The remaining notes are on the crystal's structure and ground state.", "The gap in r²SCAN is typically 20 to 30% too narrow, by our tests.", "With spin–orbit coupling a gap in r²SCAN is usually too narrow, so it needn't be nearer the real one than the gap without."], "caution": "Some of these results are doubtful; see the notes after them.", "values": {"refractive_index_at_long_wavelengths": 1.82, "electronic_permittivity": 3.3, "refractive_index_at_589_nm": 1.85, "refractive_index_at_589_nm_by_polarisation": {"at 45° from c": 1.85, "along b": 1.85, "at 40° from a": 1.86}, "birefringence_at_long_wavelengths": 0.019, "birefringence_at_589_nm": 0.019, "abbe_number": 31, "onset_of_direct_absorption_at_1_per_μm_eV": 4.51, "onset_above_band_gap_eV": 0.02, "onset_of_direct_absorption_at_10_per_μm_eV": 5.43, "direct_absorption_at_589_nm_per_μm": 0, "efficiency_of_an_ideal_solar_cell_0.5_μm_thick_by_direct_absorption_percent": 0.0}, "structure": {"cell": {"a": 5.602, "b": 8.443, "c": 7.788, "beta": 95.3}, "sites": [["Tl", "4e", 0.0299, 0.2428, 0.0932], ["H", "4e", 0.4506, 0.6466, 0.693], ["P", "4e", 0.4789, 0.5508, 0.127], ["O", "4e", 0.2184, 0.5407, 0.1604], ["O", "4e", 0.3578, 0.5553, 0.741], ["O", "4e", 0.4075, 0.2146, 0.3706]], "relaxed_in": "r²SCAN", "starting_structure": "a calculated one from the Materials Project"}, "ground_state": {"method": "r²SCAN", "program": "dft", "energy_above_hull_meV_per_atom": 39, "magnetic_order": "none"}, "notes_on_the_results": {"notes": ["Every transition is moved up by 0.72 eV, which makes the least direct gap 4.51 eV, as in HSE06. That is also its band gap, to within 0.02 eV.", "The transition across r²SCAN's least direct gap, at a point near k = (0, 0.17, 0), is allowed: its Kane energy 2|p|²/m is 1.85 eV, as a mean over polarisations.", "Some polarisation reaches 1 per μm at 4.51 eV, and at 5.13 eV all of them do, a spread of 0.62 eV. The first polarisation lies along c and the last nearly perpendicular to the bc plane, 82° apart.", "Up to 12 eV, the mean ε₂, smoothed, has peaks of 3.7 at 6.8 eV and 3.9 at 9.0 eV.", "Spin–orbit coupling, which is left out, narrows the least direct gap by 0.21 eV, and may move the onsets by as much."]}, "run_times": {"this_property": ["HSE06 single point with band energies (24 atoms, 16 k-points, bands at 6 k-points): 25 s on 16 vCPUs (AMD EPYC).", "r²SCAN single point with independent-particle optics, 2 runs (24 atoms, 48 k-points): 37 s (1 k-point for the optics, 43 empty bands) and 9.3 min (77 empty bands) on 4 vCPUs (AMD EPYC).", "Together these used 46 vCPU-minutes."]}}